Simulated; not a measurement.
{"formula": "K2RuW3O12", "space_group": "R-3m", "property": "Bader charges", "method": {"name": "r²SCAN, with Bader's analysis of the density", "program": "our DFT code", "known_error": "In our tests on over 100 crystals, our DFT code's and VASP's mean charges of an element differed by 0.01 e in the median, and by about 0.3 e at most, in perchlorates, where our DFT code's match a calculation with all the electrons."}, "notes": ["Sites are numbered by element in the order of the structure's list, and are given only where an element's atoms differ by 0.05 e or more.", "A Bader charge is not an oxidation state: in a salt it's usually smaller, and in an alloy it also counts how the atoms share the space.", "Our own script averages the atoms' charges, and gives any maximum of the density on a bond between two like atoms of a non-metal or metalloid to those atoms.", "The values leave out spin–orbit coupling.", "The remaining notes are on the crystal's structure and ground state.", "The magnetic orders were compared without spin–orbit coupling, which is strong on Ru, and can change which is lowest.", "r²SCAN can choose the wrong magnetic order, or give one to a crystal that really has none."], "caution": "The crystal's structure or ground state is in some doubt; see the notes after the results.", "values": {"mean_charges_e": {"K": 0.93, "Ru": 2.04, "W": 3.17, "O": -1.12}, "charges_of_unlike_sites_e": {"O1": -1.16, "O2": -1.08}, "mean_basin_volumes_Å3": {"K": 24.0, "Ru": 10.4, "W": 8.6, "O": 15.0}}, "structure": {"cell": {"a": 7.274, "c": 17.646}, "sites": [["K", "6c", 0, 0, 0.3512], ["Ru", "3a", 0, 0, 0], ["W", "9d", 0.5, 0, 0.5], ["O", "18h", 0.1226, 0.8774, 0.1892], ["O", "18h", 0.1262, 0.8738, 0.9353]], "relaxed_in": "r²SCAN", "starting_structure": "a calculated one from the Alexandria database"}, "ground_state": {"method": "r²SCAN", "program": "our DFT code", "energy_above_hull_meV_per_atom": 68, "magnetic_order": "antiferromagnetic", "kind_of_order_is_decided_in_this_method": false}, "notes_on_the_results": {"notes": ["The remaining notes are on the crystal's structure and ground state.", "The magnetic order is undecided, since the lowest states are too close to rank with confidence.", "A distortion to a lower symmetry shifts atoms by up to 0.05 Å, which is averaged out in the structure that is given.", "Without a U, the gap in r²SCAN of a compound with moments on an open d shell can be several times too narrow."]}, "run_times": {"this_property": ["Our DFT code, r²SCAN single point with Bader charges (36 atoms, 75 k-points, spin-polarised): 64 s on 16 vCPUs (Intel Xeon)."]}}